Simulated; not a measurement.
{"formula": "SrCoAgGe", "space_group": "P4/nmm", "property": "magnetocrystalline anisotropy and orbital moments", "method": {"name": "r²SCAN with spin–orbit coupling, in the projected form, by second variation, summed by tetrahedra", "program": "dft", "known_error": "On 20 ferromagnetic metals in our tests, given their measured structures and orders, it had the measured easy direction for 16 and the anisotropy constant within a factor of two for 10, but another order can reverse its sign. r²SCAN has no unique form for spins that can tilt. On 60 random magnets with small cells, in the DFT code but with smearing, older PAW data and coarser k-meshes, the spin–orbit part in its multicollinear form, which we trust less, differed from the projected form's by a median of 21%, and had the other sign for 6. In the projected form, second variation came within 10% of self-consistent runs for 56 of the 58 of those that had both."}, "notes": ["In the calculated order, spins are opposed in half of the Co–Co pairs at 2.82 Å and in all at 3.99 Å. The real crystal's pattern can be another.", "The anisotropy is for 0 K, and includes the dipolar energy. We haven't tested the orbital moments against measurements.", "The remaining notes are on the crystal's structure and ground state.", "r²SCAN puts the magnetic metals Cr, Fe and Co too low in energy beside many of their compounds, so one that has been made can seem unstable, most of all where that element is among its competing phases.", "r²SCAN can give a metal moments that are too large, or that the real one lacks, and can choose the wrong order."], "caution": "The crystal's structure or ground state is in some doubt; see the notes after the results.", "values": {"anisotropy_constant_MJ_per_m3": 0.35, "anisotropy_energy_meV_per_magnetic_atom": 0.19, "easy_axis": "[1 −1 0]", "hard_axis": "[110]", "direction_is_clear_of_the_k_point_error": true, "orbital_moments_μB": {"spins along [1 −1 0]": {"Co": 0.077}, "spins along c": {"Co": 0.062}}}, "structure": {"origin_choice": 2, "cell": {"a": 3.987, "c": 10.994}, "sites": [["Sr", "2c", 0.25, 0.25, 0.2513], ["Co", "2a", 0.75, 0.25, 0], ["Ag", "2b", 0.75, 0.25, 0.5], ["Ge", "2c", 0.25, 0.25, 0.8881]], "relaxed_in": "r²SCAN", "starting_structure": "a calculated one from the Alexandria database"}, "ground_state": {"method": "r²SCAN", "program": "dft", "energy_above_hull_meV_per_atom": 124, "magnetic_order": "antiferromagnetic"}, "notes_on_the_results": {"notes": ["Spin–orbit coupling is added to the collinear state by second variation. In r²SCAN the spin moments within atomic spheres are Co ±1.32 μB.", "The easiest direction is [1 −1 0]. Spins along c cost 0.190 meV per magnetic atom more, and along [110], the hardest, 0.247. The barrier between the first two is K = 0.348 MJ/m³, to within about 0.005 from the k-points and how they are summed. The order has less symmetry than the crystal, and these directions are for one of its domains.", "In meV per magnetic atom, the energy along c less that along [1 −1 0] is made of +0.186 from spin–orbit coupling in second variation with smearing, −0.002 from removing the smearing and +0.006 from the dipolar fields between the atoms (without a sample's shape). Half the change in each element's spin–orbit energy is Sr +0.004, Co +0.147, Ag +0.000, Ge +0.033. That splits what two elements cause together equally between them, and would add up to the first part if second order were exact.", "Orbital moments are means over a site's atoms, projected on orthogonalised (Löwdin) atomic orbitals, in second variation, and positive where parallel to the atom's spin.", "The dipolar part is summed over the spin density of the run without spin–orbit coupling. It leaves out each atom's field on itself, taking an atom to be all the points that lie nearest to it.", "In its projected form, r²SCAN sees the spin density only along the direction that is being tested, so a tilt of the spins away from that direction has no exchange field.", "The finest k-mesh has 1,176 points. The directions' energies are summed on it by tetrahedra, which have no smearing but converge more slowly with the k-mesh. The density, the spin and orbital moments and the elements' shares have a Gaussian smearing of 0.1 eV. The PAW data and the cutoff, of 561 eV, are the defaults of the DFT code.", "The remaining notes are on the crystal's structure and ground state.", "In its magnetic order, a distortion strains the crystal by up to 0.3%, which is averaged out in the structure that is given."]}, "run_times": {"this_property": ["r²SCAN single point (16 atoms, 147 k-points, spin-polarised): 34 s on 8 vCPUs (Intel Xeon).", "NumPy and SciPy, dipolar sum over the spin density: 6 s on 8 vCPUs (Intel Xeon).", "r²SCAN single point with force-theorem magnetic anisotropy, continued from the converged state (16 atoms, 147 k-points, 1,176-point k-mesh for the non-self-consistent bands, spin-polarised): 5.5 min on 8 vCPUs (Intel Xeon).", "Together these used 49 vCPU-minutes."]}}